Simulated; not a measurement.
{"material": "amorphous SiO₂/largely crystalline HfO₂ with an oxide layer of 75% Sr and 25% Ca", "family": "dipole layers between amorphous silica and largely crystalline hafnia", "design": {"dopant": "Sr", "codopant": "Ca", "share": 25}, "added_cations_1e14_per_cm2": {"Ca": 1.81, "Sr": 5.44}, "method": "Learned potentials made this structure. NEP89 quenched the two films, and PET-MAD relaxed them, and then, with every mass set to 25 u, melted the middle of the stack at 5000 K, held it at 3200 K for 4.5 ps, cooled it to 1400 K in 9 ps and then to 100 K, and relaxed it. r²SCAN at 500 eV (PAW, Γ point, dipole correction) then relaxed it for up to 12 steps, towards 0.12 eV/Å. Atoms tagged 0 stayed where the potentials put them, and those tagged 2 moved as one body. The undoped stacks' and crystalline oxides' values were calculated beforehand in the DFT code, with the same PAW files. A threshold shift is the vacuum step of a blank, which is the same stack with a layer of HfO₂, less this stack's.", "check_against_measurements": "This method missed its check: for six elements, differences between mean shifts were 0.32 V off, where 0.25 was allowed and predicting no change gives 0.44. That supports a large change's direction, and not its size. The other quantities are unchecked. No measured shift was compared for Ca. Measured with Sr alone, in other stacks: the most negative of five caps of unknown dose (Kirsch et al., Applied Physics Letters, 2008), whose shifts were 0.25 to 0.6 V in size (Sivasubramani et al., VLSI Symposium 2007).", "limits": "There is no silicon channel, gate metal or fixed charge, and the layer was put at the interface by hand. The potentials have no explicit long-range electrostatics. PET-MAD's energies favour large dipoles more than r²SCAN's do, so it probably exaggerates differences between layers. The slab's free faces can set its gap. The melt's height is fixed by an assumed volume for each oxide, which the added thickness mostly repeats.", "note": "This is one small glass. Its step scatters from glass to glass by 0.6 to 1.2 V, depending on the layer, so only the mean of many is a prediction. A state's shares are as the DFT code divides it among the atoms, and another division would give other shares.", "zero_of_the_shifts": "The blank only adds HfO₂ to HfO₂, which should shift nothing, yet its vacuum step lies 0.26 ± 0.05 V from that of the stack with no layer, for an unknown cause. So the zero of these shifts is unsure by about that much, and those from the blank were mostly more negative than the measured ones.", "threshold_shift_of_all_cells_V": {"mean": -1.085, "standard_error": 0.088, "cells": 127, "mean_from_the_stack_with_no_layer": -0.816}, "r2SCAN": {"vacuum_step_hafnia_less_silica_eV": -0.533, "slab_gap_eV": 4.142, "highest_filled_state_shares": {"O": 0.95, "Si": 0.0, "Hf": 0.05, "Ca": 0.0, "Sr": 0.0}, "lowest_empty_state_shares": {"O": 0.6, "Si": 0.1, "Hf": 0.04, "Ca": 0.05, "Sr": 0.21}, "threshold_shift_V": -1.39, "largest_force_left_eV_per_angstrom": 0.07, "dopants": {"Ca": {"effective_coordination_number": 4.28, "oxygen_bond_angstrom": 2.288, "share_of_its_oxygens_on_Si": 0.44, "share_of_its_oxygens_on_Hf": 0.67}, "Sr": {"effective_coordination_number": 4.55, "oxygen_bond_angstrom": 2.496, "share_of_its_oxygens_on_Si": 0.76, "share_of_its_oxygens_on_Hf": 0.38}}, "Si_O_Si_bridges": 41, "oxygens_on_one_Si": 14, "O_O_bonds": 0}, "structure_from_the_learned_potentials": {"cell_angstrom": [10.5, 10.5, 29.0], "elements": "O O O O O Si O Si O O O O Si O Si O Si O Si O O O O Si O Si Si Si O Si O O O Si O Si Si O Si Si O O Si O O Si O Si O O O O O O O Si Si O O O O Si O O O O O O Si O O Si O O O O Hf O Hf Hf Hf Hf O O O O O O O Hf O O O O O O Hf O Hf Hf O O O O O O Hf O O O O Hf O Hf O O O Hf O Hf O O O O Hf O O O O O Hf Hf Hf O O Hf Hf O O Hf O Hf Hf Hf O Ca Sr Ca O O Sr O O Sr Sr O O O Sr Sr", "tags": "1110100010101001100111111110100100011111110100100011001110100000010000101121112222212122212111212212111121221121212122222211221222121111121121121111111111111111", "positions_angstrom": [[3.478, 2.156, 10.117], [2.806, 7.803, 10.017], [3.34, 8.743, 12.628], [7.817, 4.798, 8.051], [0.316, 8.979, 13.915], [1.522, 1.25, 6.3], [5.402, 3.393, 7.794], [4.64, 0.647, 6.431], [7.426, 7.902, 17.855], [2.52, 8.545, 5.48], [3.96, 4.626, 9.824], [1.077, 5.396, 6.781], [4.197, 0.779, 9.49], [9.558, 6.74, 8.012], [8.636, 4.002, 6.895], [9.304, 1.022, 9.159], [2.781, 7.602, 11.653], [3.071, 0.876, 6.186], [10.462, 2.067, 8.654], [1.158, 7.493, 11.843], [9.037, 7.569, 12.276], [7.763, 6.77, 10.014], [5.997, 0.208, 13.299], [0.083, 7.653, 13.043], [9.462, 3.877, 12.144], [8.125, 8.047, 10.994], [6.366, 10.325, 11.744], [1.106, 8.886, 6.198], [4.101, 3.696, 12.174], [4.436, 5.568, 5.799], [0.708, 10.421, 5.737], [0.421, 2.763, 9.99], [4.964, 9.688, 5.798], [10.241, 6.297, 6.593], [1.336, 2.779, 5.695], [7.366, 7.385, 16.263], [3.154, 3.632, 10.852], [10.34, 0.43, 11.613], [5.146, 1.342, 14.342], [9.175, 0.246, 10.596], [3.61, 6.253, 12.033], [9.752, 5.065, 9.907], [2.011, 4.146, 6.327], [8.881, 9.184, 10.16], [1.316, 8.785, 7.824], [4.153, 4.334, 8.279], [1.678, 4.21, 11.312], [5.995, 3.208, 6.27], [0.04, 7.7, 5.815], [4.352, 5.691, 7.42], [0.084, 6.303, 13.912], [6.744, 8.746, 11.579], [7.597, 3.036, 6.164], [9.241, 5.176, 5.925], [2.956, 10.258, 9.361], [0.015, 4.027, 10.936], [4.438, 5.164, 12.925], [9.753, 3.099, 7.636], [6.046, 5.322, 12.877], [5.626, 4.54, 5.405], [3.855, 8.33, 7.719], [4.02, 8.399, 6.089], [4.667, 7.1, 5.353], [5.421, 1.825, 5.666], [1.115, 1.322, 7.845], [5.224, 0.351, 10.693], [2.792, 3.655, 7.68], [5.012, 0.698, 8.016], [2.661, 8.774, 8.741], [3.067, 4.83, 5.285], [3.59, 1.22, 14.107], [8.626, 5.834, 8.981], [4.108, 7.885, 18.048], [5.719, 2.862, 19.641], [2.258, 1.914, 23.714], [2.268, 2.883, 19.872], [4.031, 9.283, 19.595], [7.363, 0.048, 17.967], [7.507, 8.311, 23.287], [2.256, 5.725, 22.191], [0.507, 8.312, 23.289], [0.507, 3.061, 23.289], [7.508, 6.838, 21.899], [7.497, 2.564, 17.846], [0.506, 9.563, 21.704], [5.609, 1.054, 15.924], [0.508, 1.59, 21.899], [5.758, 7.166, 23.713], [0.508, 4.313, 21.706], [5.69, 6.622, 18.478], [9.255, 9.605, 23.66], [7.102, 8.466, 15.138], [2.23, 7.172, 16.238], [2.276, 0.206, 20.109], [9.256, 1.914, 23.712], [0.517, 5.335, 17.941], [4.008, 8.311, 23.29], [7.506, 1.588, 21.898], [5.71, 1.334, 18.181], [5.756, 5.725, 22.191], [9.372, 5.412, 20.04], [3.93, 2.657, 17.855], [8.795, 6.612, 16.188], [4.029, 5.343, 17.995], [2.257, 7.164, 23.715], [9.276, 0.178, 19.862], [5.756, 0.476, 22.188], [9.257, 7.164, 23.714], [5.757, 0.204, 19.994], [5.636, 5.39, 20.085], [4.005, 4.311, 21.708], [0.483, 9.258, 19.6], [7.506, 9.562, 21.703], [2.284, 6.793, 18.22], [4.005, 9.561, 21.705], [2.262, 5.434, 19.969], [2.254, 9.606, 23.663], [2.256, 0.476, 22.189], [0.507, 6.839, 21.9], [9.257, 0.476, 22.188], [5.757, 1.915, 23.714], [5.756, 4.357, 23.665], [9.273, 2.9, 19.69], [0.392, 7.857, 18.052], [7.507, 3.06, 23.289], [4.007, 1.589, 21.9], [3.949, 0.129, 18.103], [4.006, 6.838, 21.903], [7.505, 4.312, 21.706], [2.254, 4.356, 23.666], [7.514, 3.881, 19.577], [9.257, 5.725, 22.19], [7.491, 9.324, 19.564], [7.474, 5.373, 18.278], [9.151, 8.118, 19.759], [2.29, 1.415, 18.467], [3.968, 4.029, 19.567], [9.256, 4.354, 23.662], [0.837, 10.459, 18.024], [9.269, 1.375, 18.082], [5.757, 9.606, 23.662], [0.519, 4.01, 19.531], [9.284, 6.566, 18.366], [4.007, 3.06, 23.29], [5.82, 8.146, 19.861], [7.594, 0.096, 15.352], [1.471, 5.159, 15.348], [0.343, 9.127, 16.151], [6.024, 6.43, 16.304], [7.69, 0.732, 11.323], [6.809, 3.163, 11.849], [9.47, 0.572, 16.282], [3.829, 5.224, 14.431], [8.34, 5.65, 13.695], [5.268, 4.042, 16.044], [2.258, 8.194, 19.741], [0.588, 2.532, 17.957], [6.005, 2.697, 14.035], [1.854, 0.143, 12.754], [4.244, 7.841, 15.017]]}, "structure_after_r2SCAN": {"cell_angstrom": [10.5, 10.5, 29.0], "elements": "O O O O O Si O Si O O O O Si O Si O Si O Si O O O O Si O Si Si Si O Si O O O Si O Si Si O Si Si O O Si O O Si O Si O O O O O O O Si Si O O O O Si O O O O O O Si O O Si O O O O Hf O Hf Hf Hf Hf O O O O O O O Hf O O O O O O Hf O Hf Hf O O O O O O Hf O O O O Hf O Hf O O O Hf O Hf O O O O Hf O O O O O Hf Hf Hf O O Hf Hf O O Hf O Hf Hf Hf O Ca Sr Ca O O Sr O O Sr Sr O O O Sr Sr", "tags": "1110100010101001100111111110100100011111110100100011001110100000010000101121112222212122212111212212111121221121212122222211221222121111121121121111111111111111", "positions_angstrom": [[3.442, 2.136, 10.051], [2.883, 7.753, 9.952], [3.322, 8.659, 12.557], [7.817, 4.798, 8.051], [0.348, 8.848, 13.665], [1.522, 1.25, 6.3], [5.402, 3.393, 7.794], [4.64, 0.647, 6.431], [7.517, 7.56, 17.568], [2.52, 8.545, 5.48], [3.938, 4.611, 9.815], [1.077, 5.396, 6.781], [4.176, 0.771, 9.464], [9.558, 6.74, 8.012], [8.636, 4.002, 6.895], [9.271, 1.049, 9.124], [2.823, 7.508, 11.572], [3.071, 0.876, 6.186], [10.462, 2.067, 8.654], [1.2, 7.315, 11.651], [9.063, 7.48, 12.104], [7.698, 6.745, 9.931], [5.978, -0.038, 13.188], [0.114, 7.51, 12.829], [9.472, 3.76, 12.095], [8.123, 8.006, 10.878], [6.362, 10.222, 11.631], [1.106, 8.886, 6.198], [4.104, 3.589, 12.104], [4.436, 5.568, 5.799], [0.708, 10.421, 5.737], [0.463, 2.783, 9.952], [4.964, 9.688, 5.798], [10.241, 6.297, 6.593], [1.336, 2.779, 5.695], [7.483, 7.09, 15.987], [3.136, 3.589, 10.816], [10.389, 0.382, 11.467], [5.202, 1.14, 14.166], [9.181, 0.185, 10.511], [3.687, 6.184, 11.969], [9.744, 5.077, 9.927], [2.011, 4.146, 6.327], [8.888, 9.139, 10.038], [1.316, 8.785, 7.824], [4.153, 4.334, 8.279], [1.682, 4.192, 11.32], [5.995, 3.208, 6.27], [0.04, 7.7, 5.815], [4.352, 5.691, 7.42], [0.113, 6.166, 13.694], [6.727, 8.661, 11.422], [7.597, 3.036, 6.164], [9.241, 5.176, 5.925], [2.939, 10.248, 9.367], [0.03, 4.014, 10.92], [4.516, 5.05, 12.803], [9.753, 3.099, 7.636], [6.114, 5.164, 12.663], [5.626, 4.54, 5.405], [3.855, 8.33, 7.719], [4.02, 8.399, 6.089], [4.667, 7.1, 5.353], [5.421, 1.825, 5.666], [1.115, 1.322, 7.845], [5.231, 0.356, 10.639], [2.792, 3.655, 7.68], [5.012, 0.698, 8.016], [2.661, 8.774, 8.741], [3.067, 4.83, 5.285], [3.633, 1.117, 13.992], [8.626, 5.834, 8.981], [4.226, 7.521, 17.672], [5.844, 2.472, 19.324], [2.372, 1.47, 23.363], [2.382, 2.469, 19.545], [4.142, 8.895, 19.241], [7.501, -0.316, 17.628], [7.622, 7.867, 22.936], [2.371, 5.281, 21.841], [0.622, 7.868, 22.939], [0.622, 2.617, 22.938], [7.622, 6.394, 21.548], [7.623, 2.203, 17.517], [0.621, 9.119, 21.354], [5.718, 0.809, 15.701], [0.623, 1.146, 21.549], [5.873, 6.722, 23.362], [0.622, 3.869, 21.356], [5.8, 6.249, 18.17], [9.37, 9.161, 23.31], [7.274, 8.166, 14.848], [2.259, 6.883, 15.929], [2.396, -0.213, 19.751], [9.371, 1.47, 23.362], [0.635, 4.957, 17.583], [4.123, 7.867, 22.94], [7.621, 1.145, 21.548], [5.834, 0.973, 17.878], [5.871, 5.281, 21.84], [9.482, 4.984, 19.684], [4.049, 2.294, 17.552], [8.911, 6.31, 15.916], [4.136, 4.988, 17.667], [2.372, 6.721, 23.365], [9.389, -0.236, 19.539], [5.871, 0.032, 21.838], [9.372, 6.72, 23.364], [5.87, -0.208, 19.648], [5.747, 4.982, 19.738], [4.12, 3.867, 21.357], [0.591, 8.861, 19.271], [7.621, 9.118, 21.352], [2.388, 6.409, 17.895], [4.12, 9.117, 21.355], [2.365, 5.018, 19.616], [2.369, 9.162, 23.313], [2.371, 0.032, 21.839], [0.622, 6.395, 21.549], [9.372, 0.032, 21.837], [5.872, 1.471, 23.363], [5.871, 3.913, 23.315], [9.403, 2.493, 19.346], [0.491, 7.471, 17.754], [7.622, 2.617, 22.939], [4.122, 1.145, 21.55], [4.07, -0.249, 17.749], [4.121, 6.394, 21.552], [7.62, 3.868, 21.355], [2.369, 3.912, 23.315], [7.644, 3.492, 19.226], [9.372, 5.282, 21.84], [7.603, 8.939, 19.232], [7.571, 5.0, 17.932], [9.248, 7.709, 19.444], [2.406, 1.031, 18.128], [4.078, 3.632, 19.229], [9.371, 3.91, 23.312], [0.918, 10.087, 17.703], [9.405, 0.992, 17.766], [5.872, 9.163, 23.312], [0.645, 3.607, 19.175], [9.399, 6.181, 18.05], [4.122, 2.617, 22.94], [5.918, 7.747, 19.541], [7.692, -0.19, 15.114], [1.524, 4.869, 14.999], [0.434, 8.739, 15.868], [6.157, 6.127, 15.981], [7.705, 0.619, 11.262], [6.873, 3.042, 11.669], [9.606, 0.271, 15.944], [3.948, 5.066, 14.311], [8.36, 5.529, 13.542], [5.391, 3.746, 15.814], [2.38, 7.788, 19.395], [0.721, 2.161, 17.612], [6.066, 2.471, 13.793], [1.857, 0.065, 12.689], [4.308, 7.604, 14.898]]}, "run_times": ["melt and quench of 2 cells with the learned potential PET-MAD, 64 runs (160 atoms): 2,532 to 5,174 s each on 4 vCPUs (AMD EPYC, Intel Xeon).", "r²SCAN relaxation, 127 runs (160 atoms): 103 to 1,049 s each on 16 vCPUs (AMD EPYC, Intel Xeon).", "HSE06 single point, 4 runs (160 atoms): 415 to 643 s each on 16 vCPUs (AMD EPYC)."]}